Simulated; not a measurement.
{"material": "amorphous Si₈₂La₁₂Al₆ oxynitride with 48% N", "family": "silicate glasses and oxynitrides", "design": {"base": "Si", "second": "Al", "second_percent": 6, "third": "La", "third_percent": 12, "fourth": null, "fourth_percent": 0, "nitrogen": 48}, "nominal_atomic_percent": {"Al": 2.36, "La": 4.72, "N": 29.1, "O": 31.53, "Si": 32.28}, "method": "One cell of this glass, which learned potentials quenched from the melt and DFT then relaxed. One cell's values scatter about the glass's. Springs kept the hot anions from pairing. So fast a quench leaves more disorder than a real glass has, and the composition may really crystallise or unmix. VASP then calculated the cells in r²SCAN+rVV10 at one k-point, without spin. A cell counts as relaxed if no force is over 0.15 eV/Å. A learned potential proposes how the ions follow a strain or a field, and directions in which it slides are pinned. That can leave one cell's modulus a fifth too high. The moduli are Voigt's averages, an upper bound. Neighbours are counted within 1.32 times the cation's usual distance to its three nearest anions, and their means are over the cations. The mean bond length averages each kind of bond's median. The formation energy is from the elements' crystals and molecules, whose runs had their own cutoff and k-meshes, with no correction. ε∞ and the Born charges are plain r²SCAN's. The spectrum is VASP's r²SCAN+U, with a U of 3 eV on La's 4f shell, in Dudarev's form. It is of independent electrons on a 2×2×2 mesh, with the empty bands raised by HSE06's shift from r²SCAN+U's levels. Tauc's line is fitted where α is 30,000 to 200,000 per cm, and no gap is given where it ends well below the cells' lowest transitions. The index is at 633 nm, from ε∞ in a finite field, with that spectrum's dispersion.", "check_against_measurements": {"summary": "Against measurements on dense films and bulk glasses of oxides and oxynitrides, this method's mean error, and its root-mean-square error in a change, were: density 1% low and 5% (45 cases); Young's modulus 18% low and 21% (29 cases); index 1% high and 3% (34 cases); dielectric constant κ 3% low and 37% (76 cases); Tauc gap 13% low and 23% (31 cases, and 1 with no value). Over amorphous materials of all sorts, they were 1% high and 2% for 50 bond lengths, and 1% high and 13% for 53 coordination numbers. No formation energy or thermal conductivity was compared. Those cases had no U on La, so the Tauc gap and the index with it haven't been compared with measurements.", "properties": {"density": {"bar": "met", "least_change_taken_as_resolved": "12%"}, "Young's modulus": {"bar": "missed, with an error in a change of 21% (23% among films), against a bar of 11% and 64% for predicting no change", "least_change_taken_as_resolved": "26%"}, "refractive index": {"bar": "missed, with an error in a change of 4.1% among films, against a bar of 3.5% and 19% for predicting no change", "least_change_taken_as_resolved": "7%"}, "dielectric constant κ": {"bar": "missed, with an error in a change of 37% (45% among films), against a bar of 15% and 90% for predicting no change", "least_change_taken_as_resolved": "45%"}, "Tauc gap": {"bar": "missed, with an error in a change of 23%, against a bar of 9% and 39% for predicting no change", "least_change_taken_as_resolved": "26%"}, "mean bond length": {"bar": "missed, with an error in a change of 2.7% among films, against a bar of 2% and 22% for predicting no change", "least_change_taken_as_resolved": "4%"}, "mean coordination number": {"bar": "missed, with an error in a change of 13% (15% among films), against a bar of 10% and 69% for predicting no change", "least_change_taken_as_resolved": "17%"}}}, "atoms_in_the_cell": {"Al": 3, "La": 4, "N": 29, "O": 31, "Si": 32}, "density_g_per_cm3": 3.318, "youngs_modulus_gpa": 155.598, "mean_coordination": 4.436, "mean_bond_length_angstrom": 1.904, "formation_energy_ev_per_atom": -2.08, "static_dielectric_constant": 9.079, "refractive_index": 1.85, "tauc_gap_ev": 4.837, "bulk_modulus_gpa": 111.479, "shear_modulus_gpa": 61.386, "electronic_dielectric_constant": 3.343, "hse06_gap_between_levels_at_gamma_ev": 4.811, "failures": [], "structure_from_the_learned_potential": {"cubic_cell_side_angstrom": 10.685, "positions_angstrom": {"Al": [[1.218, 8.929, 1.616], [10.505, 9.028, 7.59], [6.36, 4.457, 2.392]], "La": [[3.66, 3.692, 8.453], [10.519, 6.456, 9.444], [7.3, 0.729, 9.028], [9.411, 9.967, 4.283]], "N": [[7.527, 9.03, 5.556], [10.437, 1.721, 10.418], [4.122, 8.18, 7.417], [2.524, 3.639, 1.884], [10.095, 9.935, 9.232], [2.035, 10.636, 9.646], [1.421, 10.038, 3.993], [2.842, 3.888, 4.593], [3.019, 9.554, 1.846], [4.007, 9.217, 9.923], [8.377, 1.389, 4.61], [3.861, 1.705, 0.221], [2.726, 8.072, 5.44], [4.902, 7.459, 1.317], [5.627, 6.936, 9.376], [10.083, 2.452, 2.404], [4.995, 10.262, 5.57], [1.49, 8.091, 8.135], [0.755, 5.647, 4.555], [9.254, 4.266, 0.292], [0.757, 7.779, 2.992], [8.16, 0.975, 1.808], [4.589, 1.051, 8.322], [3.31, 1.414, 3.221], [10.417, 10.152, 1.352], [3.656, 5.261, 10.487], [4.88, 3.477, 2.584], [7.885, 3.652, 2.738], [2.519, 5.6, 6.939]], "O": [[0.92, 1.446, 7.949], [0.047, 10.319, 6.4], [6.831, 6.711, 6.954], [1.361, 5.839, 1.412], [6.517, 1.727, 6.607], [4.059, 2.097, 5.941], [2.663, 10.443, 6.769], [10.152, 5.67, 6.928], [1.23, 4.139, 10.159], [8.705, 6.722, 5.136], [8.725, 3.483, 6.279], [9.855, 5.443, 2.582], [9.542, 7.722, 0.185], [0.148, 8.018, 5.556], [1.58, 1.6, 5.327], [5.586, 10.207, 1.158], [0.822, 3.664, 6.366], [6.365, 9.428, 8.449], [7.127, 2.877, 9.912], [7.018, 9.787, 3.208], [8.793, 1.162, 7.413], [7.815, 5.405, 9.054], [7.896, 9.633, 0.358], [9.114, 7.955, 7.516], [10.032, 3.757, 8.568], [6.42, 5.109, 0.581], [5.535, 4.609, 7.981], [5.155, 8.214, 3.986], [6.248, 5.98, 3.184], [3.655, 6.02, 3.211], [1.502, 8.136, 0.044]], "Si": [[2.961, 2.21, 4.742], [7.614, 4.321, 10.277], [2.672, 10.579, 3.092], [2.215, 8.94, 9.513], [3.694, 9.299, 6.178], [9.897, 1.137, 1.3], [6.432, 5.895, 8.266], [1.815, 4.777, 5.625], [8.122, 1.923, 6.181], [5.151, 8.461, 8.742], [10.425, 3.374, 10.078], [9.513, 9.317, 0.076], [0.494, 0.601, 9.321], [4.395, 9.075, 0.96], [3.688, 0.567, 9.691], [5.041, 6.189, 0.104], [0.611, 6.118, 2.85], [2.301, 4.737, 0.65], [5.045, 1.01, 6.659], [3.768, 2.398, 1.735], [7.128, 10.313, 1.657], [1.409, 8.41, 4.45], [10.065, 4.014, 6.982], [6.185, 9.328, 4.633], [1.308, 0.63, 6.57], [7.983, 7.657, 6.347], [3.525, 4.39, 3.121], [8.429, 2.108, 3.115], [9.363, 4.021, 2.017], [10.244, 6.462, 5.48], [5.01, 6.949, 2.984], [2.669, 7.265, 7.032]]}}, "structure_relaxed_by_dft": {"cubic_cell_side_angstrom": 10.685, "positions_angstrom": {"Al": [[1.216, 8.924, 1.611], [10.499, 9.015, 7.573], [6.365, 4.462, 2.402]], "La": [[3.674, 3.673, 8.465], [10.516, 6.451, 9.437], [7.296, 0.733, 9.023], [9.405, 9.952, 4.249]], "N": [[7.538, 9.033, 5.543], [10.439, 1.72, 10.415], [4.118, 8.181, 7.413], [2.53, 3.641, 1.891], [10.094, 9.93, 9.225], [2.029, 10.635, 9.647], [1.414, 10.048, 3.995], [2.848, 3.896, 4.6], [3.017, 9.549, 1.852], [4.003, 9.213, 9.922], [8.379, 1.379, 4.616], [3.853, 1.707, 0.219], [2.714, 8.075, 5.441], [4.91, 7.468, 1.319], [5.63, 6.928, 9.369], [10.084, 2.453, 2.404], [4.995, 10.265, 5.57], [1.483, 8.086, 8.133], [0.759, 5.659, 4.554], [9.264, 4.27, 0.294], [0.741, 7.794, 2.996], [8.177, 0.959, 1.829], [4.587, 1.061, 8.329], [3.312, 1.413, 3.218], [10.429, 10.146, 1.343], [3.664, 5.26, 10.492], [4.889, 3.472, 2.584], [7.892, 3.655, 2.743], [2.514, 5.597, 6.953]], "O": [[0.923, 1.446, 7.939], [0.038, 10.319, 6.392], [6.823, 6.701, 6.94], [1.378, 5.848, 1.43], [6.518, 1.716, 6.61], [4.053, 2.096, 5.944], [2.663, 10.453, 6.751], [10.145, 5.67, 6.927], [1.239, 4.138, 10.171], [8.701, 6.719, 5.128], [8.712, 3.488, 6.279], [9.851, 5.454, 2.579], [9.545, 7.715, 0.189], [0.141, 8.022, 5.568], [1.572, 1.61, 5.319], [5.585, 10.215, 1.15], [0.814, 3.667, 6.359], [6.36, 9.426, 8.452], [7.135, 2.871, 9.946], [7.0, 9.793, 3.208], [8.802, 1.172, 7.419], [7.821, 5.397, 9.052], [7.904, 9.637, 0.363], [9.105, 7.946, 7.518], [10.042, 3.765, 8.567], [6.427, 5.114, 0.588], [5.551, 4.588, 7.98], [5.148, 8.222, 3.99], [6.256, 5.988, 3.187], [3.661, 6.025, 3.218], [1.502, 8.129, 0.043]], "Si": [[2.958, 2.216, 4.74], [7.626, 4.324, 10.29], [2.664, 10.582, 3.091], [2.205, 8.935, 9.508], [3.691, 9.297, 6.171], [9.904, 1.131, 1.3], [6.436, 5.887, 8.261], [1.817, 4.783, 5.63], [8.12, 1.923, 6.183], [5.147, 8.453, 8.74], [10.432, 3.375, 10.079], [9.52, 9.313, 0.068], [0.487, 0.598, 9.309], [4.391, 9.078, 0.96], [3.68, 0.561, 9.69], [5.049, 6.193, 0.105], [0.604, 6.133, 2.853], [2.31, 4.743, 0.663], [5.037, 1.01, 6.667], [3.769, 2.399, 1.735], [7.126, 10.316, 1.657], [1.4, 8.418, 4.453], [10.058, 4.014, 6.978], [6.182, 9.333, 4.637], [1.301, 0.63, 6.555], [7.976, 7.653, 6.341], [3.537, 4.392, 3.129], [8.434, 2.113, 3.126], [9.372, 4.025, 2.024], [10.24, 6.461, 5.477], [5.017, 6.955, 2.984], [2.666, 7.264, 7.03]]}}, "run_times": ["melt and quench on the learned potential PET-MAD-S 1.6 (with VASP's single points, to correct its pressure), 6 runs (99 to 102 atoms): 7,651 to 8,456 s each on 4 vCPUs (AMD EPYC).", "r²SCAN+rVV10 relaxation in VASP, 6 runs (99 to 102 atoms): 342 to 590 s each on 16 vCPUs (AMD EPYC, Intel Xeon).", "r²SCAN response to a field in VASP, 4 runs (99 to 102 atoms): 857 to 1,439 s each on 16 vCPUs (AMD EPYC, Intel Xeon).", "r²SCAN+rVV10 force constants in VASP, 4 runs (99 to 102 atoms): 414 to 796 s each on 16 vCPUs (AMD EPYC, Intel Xeon).", "r²SCAN+rVV10 elastic constants in VASP, 5 runs (99 atoms): 676 to 860 s each on 16 vCPUs (AMD EPYC, Intel Xeon).", "HSE06 levels in VASP, 4 runs (99 to 102 atoms): 95 to 200 s each on 16 vCPUs (AMD EPYC, Intel Xeon).", "r²SCAN+rVV10 elastic constants in VASP, with no result: 805 s on 16 vCPUs (Intel Xeon).", "r²SCAN+U levels in VASP, 4 runs (99 to 102 atoms): 112 to 191 s each on 4 vCPUs (AMD EPYC).", "r²SCAN+U optical spectrum in VASP, 4 runs (99 to 102 atoms): 423 to 582 s each on 16 vCPUs (AMD EPYC, Intel Xeon)."]}